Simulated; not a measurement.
{"material": "amorphous Fe₆₈B₁₆Ni₁₀Mo₄Si₂", "nominal_atomic_percent": {"B": 16.0, "Fe": 68.0, "Mo": 4.0, "Ni": 10.0, "Si": 2.0}, "how_its_cells_were_made": "The learned potential PET-OMat-S 1.0 cooled 4 melts of about 100 atoms (starting temperature 2500 to 2800 K) at 69 to 76 K/ps, with its pressure corrected to DFT's, to 45% of their starting temperature, and then to 300 K in a few ps. VASP, in r²SCAN at one k-point, with collinear spin from a ferromagnetic start, then relaxed each glass's atoms and volume at 0 K. So fast a quench leaves more disorder than a real glass has, and the composition may really crystallise or unmix.", "cell": "Number 2 of 4. One cell's values scatter about the glass's.", "atoms_in_the_cell": {"B": 16, "Fe": 68, "Mo": 4, "Ni": 10, "Si": 2}, "structure": {"method": "A learned potential's quench, relaxed in r²SCAN by VASP.", "cubic_cell_side_angstrom": 10.299, "positions_angstrom": {"B": [[7.77, 5.67, 9.5], [8.52, 2.63, 1.14], [5.21, 3.82, 7.99], [8.27, 5.08, 6.35], [5.75, 2.05, 2.97], [2.14, 8.83, 3.9], [7.16, 1.05, 5.86], [6.01, 5.08, 4.07], [1.59, 1.63, 3.15], [5.23, 5.34, 0.81], [1.12, 4.89, 7.8], [3.65, 5.36, 2.02], [2.18, 0.86, 8.64], [2.24, 5.5, 3.28], [5.31, 6.67, 7.29], [5.28, 0.06, 0.84]], "Fe": [[8.21, 2.92, 5.76], [5.19, 8.34, 9.0], [4.38, 8.64, 4.08], [5.87, 4.84, 6.3], [0.91, 4.04, 9.86], [8.28, 6.6, 2.63], [9.42, 5.9, 8.06], [6.83, 9.9, 7.82], [7.3, 0.8, 3.8], [5.19, 8.52, 6.52], [9.54, 6.27, 0.36], [0.45, 8.8, 5.19], [4.28, 1.93, 1.14], [6.17, 2.13, 7.36], [9.18, 8.55, 1.12], [2.78, 10.25, 2.34], [6.65, 1.58, 1.23], [5.9, 3.4, 9.97], [6.78, 8.75, 2.53], [2.04, 6.91, 4.89], [3.98, 2.84, 6.25], [3.92, 4.57, 4.18], [4.54, 6.57, 5.27], [3.36, 6.86, 7.52], [6.63, 7.03, 0.61], [0.79, 10.15, 7.36], [5.13, 0.16, 2.88], [9.68, 4.35, 1.91], [3.41, 10.26, 10.21], [2.12, 1.99, 0.09], [1.63, 5.81, 1.27], [0.16, 8.19, 9.2], [3.89, 2.3, 8.79], [5.22, 3.88, 2.32], [6.8, 7.04, 4.58], [3.76, 6.72, 0.02], [3.74, 2.07, 3.64], [7.98, 7.78, 9.13], [7.26, 4.78, 1.28], [5.65, 5.67, 9.02], [1.87, 2.77, 7.53], [2.49, 4.99, 6.11], [9.03, 10.03, 9.33], [9.11, 8.63, 7.1], [5.42, 6.48, 2.62], [2.49, 8.76, 8.67], [0.05, 4.55, 5.95], [7.82, 1.8, 9.44], [3.57, 4.2, 0.24], [3.13, 7.27, 2.67], [9.34, 6.74, 5.26], [8.78, 8.76, 3.69], [8.67, 0.49, 1.82], [0.19, 1.61, 9.07], [3.33, 4.63, 8.31], [7.29, 9.21, 5.49], [1.73, 8.18, 0.79], [9.27, 0.41, 5.11], [0.96, 7.18, 7.03], [1.87, 3.17, 4.78], [0.49, 10.08, 2.93], [6.01, 3.02, 4.76], [8.68, 1.08, 7.34], [9.91, 2.51, 3.79], [7.28, 6.96, 7.01], [4.56, 8.54, 1.32], [3.95, 0.22, 7.64], [7.4, 4.16, 8.02]], "Mo": [[5.05, 0.53, 5.42], [2.17, 3.55, 2.2], [2.06, 0.61, 5.05], [0.52, 7.41, 2.89]], "Ni": [[9.7, 3.41, 7.85], [1.59, 6.28, 9.24], [2.83, 8.82, 6.09], [6.97, 9.48, 0.21], [8.82, 3.94, 9.96], [5.6, 0.84, 9.39], [0.4, 5.08, 3.77], [8.02, 4.85, 4.34], [7.68, 2.99, 2.92], [0.2, 2.03, 1.46]], "Si": [[0.2, 2.06, 6.15], [0.75, 10.24, 0.42]]}}, "density": {"method": "The volume that VASP's r²SCAN gave after the learned potential's quench.", "known_error": "Against 31 measured amorphous metals it was 3% high on average, and its root-mean-square error in a change was 9%.", "g_per_cm3": 7.6}}